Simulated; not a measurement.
{"formula": "Ce5PrN6", "space_group": "C2/m", "property": "relaxed structure and formation energy", "method": {"name": "r²SCAN", "program": "our DFT code", "known_error": "On compounds of trivalent lanthanides with 4f in the core in our tests, it missed measured volumes by 1.5% and five formation enthalpies by 0.1 eV per atom on average. Its competing phases and elements may have used any of our builds. Put on one zero, their energies agreed within 0.13 meV per atom in nine of ten, but about one magnetic run in fifty ended in another state."}, "notes": ["A learned potential took the relaxation's first steps, and DFT finished it. No distortion of lower symmetry was looked for, except any that an order of spins or orbitals brings, so the crystal may be unstable against one.", "The hull is built from a list of measured and predicted phases of these elements, in the same method. Most of those were relaxed by a learned potential and then loosely by DFT, which in a few left the potential's cell as it was.", "The states at the Fermi level are averaged over about 0.1 eV.", "A label such as Ce1 counts that element's sites, in the structure's order.", "The formation energy is relative to fcc Ce, double hcp Pr and N₂ molecules.", "Our list of phases has no other structure of this formula, so none was compared.", "Pr is calculated as trivalent, with its 4f electrons held in the core, so their moment and levels are left out. Its PAW file is pslibrary's, regenerated with an added f projector that was set by agreement with VASP.", "Holding 4f in the core leaves false steps in formation energy from one lanthanide to the next. The energy above the hull mostly cancels these steps. r²SCAN leaves the 4f electron of trivalent Ce at the Fermi level, which can make an insulator a metal. A partly filled 4f shell has several states in r²SCAN, and a calculation can end in one that is up to 0.1 eV per atom above the lowest. A frozen 4f shell overstates the lanthanides' contraction.", "r²SCAN can give a metal moments that are too large, or that the real one lacks, and can choose the wrong order.", "The moment on Ce is the spin alone, without the orbital moment, which opposes the spin and is usually larger."], "caution": "Some of these results are doubtful; see the notes after them.", "values": {"formation_energy_eV_per_atom": -1.671, "energy_above_hull_meV_per_atom": 2, "band_gap_eV": 0.0, "states_at_fermi_level_per_eV_per_atom": 0.88, "unenhanced_sommerfeld_coefficient_mJ_per_K2_per_mol_of_atoms": 2.07, "density_g_per_cm3": 7.74, "volume_Å3_per_atom": 16.56, "magnetic_order_without_the_4f_moments_of_Pr": "ferromagnetic", "kind_of_order_is_decided_in_this_method": false, "net_moment_without_the_4f_moments_of_Pr_μB_per_formula_unit": 3.24, "dimensions_of_bonding": 3, "is_polar": false, "nearest_neighbours_Å": {"Ce–N": 2.48, "Pr–N": 2.61}, "neighbours": {"Ce1": "6 N (2 at 2.48 and 4 at 2.55 Å), 10 Ce (6 at 3.60 and 4 at 3.61 Å) and 2 Pr at 3.60 Å [CeN₆ octahedron]", "Ce2": "6 N (2 at 2.48, 2 at 2.55 and 2 at 2.56 Å), 10 Ce (7 at 3.60 and 3 at 3.61 Å) and 2 Pr at 3.61 Å [CeN₆ octahedron]", "Ce3": "6 N (2 at 2.54 and 4 at 2.55 Å), 9 Ce (7 at 3.60 and 2 at 3.61 Å) and 3 Pr at 3.60 Å [CeN₆ octahedron]", "Pr": "6 N at 2.61 Å and 12 Ce (8 at 3.60 and 4 at 3.61 Å) [PrN₆ octahedron]", "N1": "5 Ce (1 at 2.48, 2 at 2.54 and 2 at 2.56 Å) and 1 Pr at 2.61 Å", "N2": "5 Ce (1 at 2.48 and 4 at 2.55 Å) and 1 Pr at 2.61 Å"}, "lowest_mixture_of_other_formulas": [{"formula": "CeN", "space_group": "Fm-3m", "share_of_atoms": 0.667, "formation_energy_eV_per_atom": -1.7, "structure_is_from": "the Materials Project"}, {"formula": "CePrN2", "space_group": "R-3m", "share_of_atoms": 0.333, "formation_energy_eV_per_atom": -1.621, "structure_is_by_analogy": true}], "energy_above_that_mixture_meV_per_atom": 2}, "structure": {"cell": {"a": 6.244, "b": 10.811, "c": 6.244, "beta": 109.49}, "sites": [["Ce", "2a", 0, 0, 0], ["Ce", "4g", 0, 0.3332, 0], ["Ce", "4h", 0, 0.1666, 0.5], ["Pr", "2d", 0, 0.5, 0.5], ["N", "4i", 0.2424, 0, 0.7551], ["N", "8j", 0.2435, 0.1712, 0.2443]], "relaxed_in": "r²SCAN", "before_relaxation": {"source": "a calculated one from the Alexandria database", "space_group": "C2/m", "cell": {"a": 6.212, "b": 10.758, "c": 6.213, "beta": 109.45}, "sites": [["Ce", "2a", 0, 0, 0], ["Ce", "4g", 0, 0.3334, 0], ["Ce", "4h", 0, 0.1668, 0.5], ["Pr", "2d", 0, 0.5, 0.5], ["N", "4i", 0.2391, 0, 0.7558], ["N", "8j", 0.2416, 0.173, 0.2436]]}}, "notes_on_the_results": {"notes": ["Another state ties with parallel spins, which are shown by convention.", "Through their 6 N, Ce1 and Ce2 each share edges with 10 Ce and 2 Pr, and corners with 4 Ce (Ce–N–Ce 177°) and 2 Pr. Through its 6 N, Ce3 shares edges with 9 Ce and 3 Pr, and corners with 6 Ce (Ce–N–Ce 177°). Through its 6 N, Pr shares edges with 12 Ce, and corners with 6 Ce.", "The relaxed crystal is itself among the listed phases, one from Alexandria.", "The magnetic order is undecided, since the lowest states are too close to rank with confidence."]}, "run_times": {"relaxation_and_ground_state": ["The learned potential PET-OMat, first guess at the structure, which DFT may not use (12 atoms): 7 s on 4 vCPUs (Intel Xeon).", "Our DFT code, r²SCAN single point, 2 runs (12 atoms): 24 s (192 k-points, light settings) and 28 s (60 k-points, spin-polarised) on 4 vCPUs (Intel Xeon).", "Our DFT code, r²SCAN single point, 31 runs (spin-polarised): from 10 s (12 atoms, 192 k-points, light settings) to 91 s (24 atoms, 256 k-points) on 16 vCPUs, summing to 19 min.", "Our DFT code, r²SCAN relaxation, 2 runs (spin-polarised): 29 s (12 atoms, 6×6×6 k-mesh, 5 steps) and 1.9 min (24 atoms, 256 k-points, 4 steps) on 16 vCPUs (Intel Xeon).", "Our DFT code, r²SCAN single point with band energies (12 atoms, 8×8×8 k-mesh, bands at 306 k-points, spin-polarised): 71 s on 16 vCPUs (Intel Xeon).", "Together these used 6.2 vCPU-hours."]}}